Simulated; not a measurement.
{"formula": "InAsS3", "space_group": "Pnma", "property": "point defect", "of": {"defect": "Dy on In's site"}, "method": {"name": "r²SCAN+rVV10 supercell at one k-point, searched from several starting structures in PBEsol, corrected for its size, and set against HSE06's band edges, with the 4f electrons of Dy held in the core, as many as Dy³⁺ has", "program": "VASP 6.6.1, with our DFT code for the band edges and the permittivity, and pydefect 0.10.1 for the correction", "known_error": "This sort of defect wasn't checked systematically, but donors' levels deeper than 0.1 eV were 0.4 eV from measured ones on average, and anion vacancies' 0.6 eV; any level at which the 4f shell of Dy gains or loses an electron is missing, and so is any charge that needs one; formation energies were 0.5 eV off for Schottky and Frenkel pairs, nearly all in halides, and a like calculation of neutral oxygen vacancies was 0.8 eV off."}, "notes": ["Charges from +2 to −2 were calculated, in a supercell of 60 atoms whose images lie 9.5 Å apart. There, at one mean-value k-point, away from Γ, VASP relaxed 16 defect structures with PBEsol, and then, with r²SCAN+rVV10, the best at each charge that the defect held. A relaxation stops, often at its first step in the second functional, once it is predicted to gain under 4 meV more in the first or 8 meV in the second, and that gain is counted. One that runs out of steps may have up to 50 meV left. The size correction (after Kumagai and Oba) uses a static permittivity of 12 to 30 by axis.", "The remaining notes are on the crystal's structure and ground state.", "The gap in r²SCAN+rVV10 is typically 20 to 30% too narrow, by our tests."], "caution": "Some of these results are doubtful; see the notes after them.", "structure": {"cell": {"a": 9.501, "b": 3.68, "c": 13.216}, "sites": [["In", "4c", 0.1467, 0.25, 0.0414], ["As", "4c", 0.0479, 0.25, 0.634], ["S", "4c", 0.0011, 0.25, 0.8794], ["S", "4c", 0.1583, 0.25, 0.4807], ["S", "4c", 0.3162, 0.25, 0.2001]], "relaxed_in": "r²SCAN+rVV10", "starting_structure": "a guess, made by putting other elements into another crystal's structure, and relaxing or resizing it with learned potentials"}, "values": {"host_band_gap_eV": 1.66, "stable_charges": [2, 0], "transition_levels": [{"charges": "+2/0", "above_valence_band_eV": 0.23, "below_conduction_band_eV": 1.42}], "formation_energy_with_fermi_level_at_valence_band_top_eV": {"+2": 0.12, "0": 0.59}, "formation_energy_with_fermi_level_in_mid_gap_eV": 0.59, "growth_for_these_energies": {"favours_the_defect": "most", "chemical_potentials_from_elements_at_0_K_eV": {"Dy": -5.95, "In": -1.75}, "in_equilibrium_with": ["the phases into which the crystal would decompose, in its place", "solid In₂S₃ from the Materials Project", "solid Dy₃InS₆ from the Materials Project"]}}, "ground_state": {"method": "r²SCAN+rVV10", "program": "our DFT code", "energy_above_hull_meV_per_atom": 43, "magnetic_order": "none"}, "notes_on_the_results": {"notes": ["Aligned by the mean electrostatic potential, HSE06's valence-band top lies 0.32 eV below r²SCAN+rVV10's, and its conduction-band bottom 0.24 eV above r²SCAN+rVV10's, whose gap is 1.10 eV with the supercell's settings. Unless it is said below, a deep level stays put while those edges move, so its depth changes by that edge's shift.", "The level (+2/0) takes more than one electron at once (negative U), and there the charge +1 lies 0.21 eV higher with its hole self-trapped (and its self-interaction taken out).", "At a charge of 0, it has 6 S at 2.66 to 2.79 Å, where In had 6 S at 2.54 to 2.73 Å. At a charge of +2, it has 6 S at 2.64 to 2.90 Å, where In had 6 S at 2.54 to 2.73 Å, and lies 0.8 Å off the site, and 2 S atoms have moved 0.8 Å off their sites, and two S have formed a bond of 2.09 Å.", "These energies put the crystal 43 meV per atom above its competing phases of other formulas, so it is taken as level with them, which narrows the chemical potentials' range or fixes them.", "The 4f electrons of Dy are held in the core, so any band edge, level or trapping that they would bring is left out. That near the valence-band top, and at so high a charge, (+2/0) may not lie in the gap at all, given the error of the correction for the cell's size.", "These further numbers aren't settled. The distortion that traps the hole costs 0.28 eV, so that its light would peak at 1.35 eV.", "With the Fermi level at the valence-band top, the formation energy is 0.56 eV at a charge of +1. By these runs that charge is never stable.", "The level (+2/0) lies inside r²SCAN's own valence band, and would leave the gap if it moved with that edge to HSE06's. An electron that might trap itself beside it wasn't sought. This Dy has no valence electron left to give once the defect's charge is 0, so at +2 the further holes are on the host's atoms. Only the nearest neighbours are listed, so longer bonds may be left out.", "The remaining notes are on the crystal's structure and ground state.", "An estimate puts this formula's other structure higher. It rests on a stored DFT result in our DFT code's r²SCAN, shifted by a fit to the scale of our DFT code's r²SCAN+rVV10. Only the shift depends on a structure that a learned potential relaxed."]}, "run_times": {"this_property": ["Our DFT code, r²SCAN single point, 2 runs (20 atoms): 17 s (20 k-points) and 25 s (84 k-points) on 4 vCPUs (AMD EPYC).", "Our DFT code, r²SCAN single point with band energies (20 atoms, 20 k-points, bands at 68 k-points): 10 s on 16 vCPUs (AMD EPYC).", "Our DFT code, r²SCAN single point with band energies, 3 runs (20 atoms, 20 k-points): from 14 s (bands at 7 k-points) to 28 s (bands at 18 k-points) on 4 vCPUs (AMD EPYC), summing to 58 s.", "Our DFT code, HSE06 single point with band energies (20 atoms, 32 k-points, bands at 3 k-points): 3.2 min on 32 vCPUs (Intel Xeon).", "Our DFT code, r²SCAN single point with band energies (20 atoms, 48 k-points, bands at 4 k-points): 23 s on 4 vCPUs (Intel Xeon).", "Our DFT code, r²SCAN DFPT Γ-point phonons, permittivity and Born charges with their ground state (20 atoms, 60 k-points, further k-points of its own for the field's response): 4.6 min on 16 vCPUs (Intel Xeon).", "pydefect, finite-size charge corrections, 19 runs: 2 to 10 s each on 4 vCPUs, summing to 65 s.", "Its runs, timed or not, include those on the perfect crystal, and any on an element, but not those behind its hull of competing phases."]}}